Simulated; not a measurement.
{"formula": "Rb3Co2F7", "space_group": "I4/mmm", "property": "altermagnetism and spin splitting", "method": {"name": "r²SCAN+U (U = 2.3 eV on Co)", "program": "our DFT code", "known_error": "Its classing of a given order agreed with a second analysis for all 137 antiferromagnets in our tests, so it is as sure as the calculated order and structure."}, "notes": ["In the calculated order, spins are opposed in all of the Co–Co pairs at 4.13 Å and in none at 5.84 Å. The real crystal's pattern can be another.", "The remaining notes are on the crystal's structure and ground state.", "In our tests on five chlorides and bromides, the gap in r²SCAN with a U was up to 1.5 eV too narrow. We have tested no fluoride, whose gap may be several eV too narrow.", "r²SCAN+U can choose the wrong magnetic order, or give one to a crystal that really has none."], "values": {"is_altermagnet": false, "largest_spin_moment_within_a_sphere_μB": 2.63}, "structure": {"cell": {"a": 4.131, "c": 21.954}, "sites": [["Rb", "2a", 0, 0, 0], ["Rb", "4e", 0, 0, 0.1848], ["Co", "4e", 0, 0, 0.406], ["F", "2b", 0, 0, 0.5], ["F", "4e", 0, 0, 0.3137], ["F", "8g", 0, 0.5, 0.0937]], "relaxed_in": "r²SCAN+U (U = 2.3 eV on Co)", "starting_structure": "a calculated one from the Alexandria database"}, "ground_state": {"method": "r²SCAN+U", "program": "our DFT code", "energy_above_hull_meV_per_atom": 0, "magnetic_order": "antiferromagnetic"}, "repeats": [{"of": "an analysis of altermagnetism", "report": ["VASP calculated it again in r²SCAN+U, from its magnetic order and with no atom moved. The largest moment in an atom's sphere is 2.64 μB, where it was 2.63.", "Spin symmetry: it isn't an altermagnet, since a translation takes one spin's atoms to the other's, which makes the two spins' bands the same at every k-point. None of the orders that the ground state searched is one.", "VASP made no search of its own for magnetic orders."], "run_times": {"this_calculation": ["Our DFT code, r²SCAN+U single point, 5 runs (24 atoms, spin-polarised): from 13 s (16 k-points, light settings) to 75 s (112 k-points) on 16 vCPUs (Intel Xeon), summing to 2.6 min.", "Our DFT code, r²SCAN+U search for the lowest filling of the orbitals, 2 runs (24 atoms, 9 k-points, spin-polarised, light settings): 51 s to 5.1 min each on 4 vCPUs (Intel Xeon)."]}}], "notes_on_the_results": {"notes": ["It isn't an altermagnet, since a translation takes one spin's atoms to the other's, which makes the two spins' bands the same at every k-point. None of the orders that were searched is one."]}}